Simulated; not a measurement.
{"material": "amorphous SiO₂/largely crystalline HfO₂ with an oxide layer of 75% Y and 25% Mo", "family": "dipole layers between amorphous silica and largely crystalline hafnia", "design": {"dopant": "Y", "codopant": "Mo", "share": 25}, "added_cations_1e14_per_cm2": {"Mo": 1.81, "Y": 5.44}, "method": "Learned potentials made this structure. NEP89 quenched the two films, and PET-MAD relaxed them, and then, with every mass set to 25 u, melted the middle of the stack at 5000 K, held it at 3200 K for 4.5 ps, cooled it to 1400 K in 9 ps and then to 100 K, and relaxed it. r²SCAN at 500 eV (PAW, Γ point, dipole correction) then relaxed it for up to 12 steps, towards 0.12 eV/Å. Atoms tagged 0 stayed where the potentials put them, and those tagged 2 moved as one body. The undoped stacks' and crystalline oxides' values were calculated beforehand in the DFT code, with the same PAW files. A threshold shift is the vacuum step of a blank, which is the same stack with a layer of HfO₂, less this stack's.", "check_against_measurements": "This method missed its check: for six elements, differences between mean shifts were 0.32 V off, where 0.25 was allowed and predicting no change gives 0.44. That supports a large change's direction, and not its size. The other quantities are unchecked. No measured shift was compared for Mo. Measured with Y alone, in other stacks: −0.14 V for 0.1 nm of its oxide, and −0.22 V for 0.7 nm (Zheng et al., IEEE Transactions on Electron Devices, 2022).", "limits": "There is no silicon channel, gate metal or fixed charge, and the layer was put at the interface by hand. The potentials have no explicit long-range electrostatics. PET-MAD's energies favour large dipoles more than r²SCAN's do, so it probably exaggerates differences between layers. The slab's free faces can set its gap. The melt's height is fixed by an assumed volume for each oxide, which the added thickness mostly repeats.", "note": "This is one small glass. Its step scatters from glass to glass by 0.6 to 1.2 V, depending on the layer, so only the mean of many is a prediction. A state's shares are as the DFT code divides it among the atoms, and another division would give other shares.", "zero_of_the_shifts": "The blank only adds HfO₂ to HfO₂, which should shift nothing, yet its vacuum step lies 0.26 ± 0.05 V from that of the stack with no layer, for an unknown cause. So the zero of these shifts is unsure by about that much, and those from the blank were mostly more negative than the measured ones.", "threshold_shift_of_all_cells_V": {"mean": -0.419, "standard_error": 0.08, "cells": 128, "mean_from_the_stack_with_no_layer": -0.154}, "r2SCAN": {"vacuum_step_hafnia_less_silica_eV": 0.375, "slab_gap_eV": 2.541, "highest_filled_state_shares": {"O": 0.95, "Si": 0.0, "Hf": 0.05, "Y": 0.0, "Mo": 0.0}, "lowest_empty_state_shares": {"O": 0.39, "Si": 0.0, "Hf": 0.01, "Y": 0.03, "Mo": 0.57}, "threshold_shift_V": -1.744, "largest_force_left_eV_per_angstrom": 0.111, "dopants": {"Mo": {"effective_coordination_number": 4.11, "oxygen_bond_angstrom": 1.794, "share_of_its_oxygens_on_Si": 0.0, "share_of_its_oxygens_on_Hf": 0.44}, "Y": {"effective_coordination_number": 5.42, "oxygen_bond_angstrom": 2.259, "share_of_its_oxygens_on_Si": 0.44, "share_of_its_oxygens_on_Hf": 0.56}}, "Si_O_Si_bridges": 43, "oxygens_on_one_Si": 10, "O_O_bonds": 0}, "structure_from_the_learned_potentials": {"cell_angstrom": [10.5, 10.5, 30.0], "elements": "O O Si O O O O Si Si O O Si O O O Si O O Si Si Si O O Si O O O Si O O Si Si O O O O O Si Si O O O Si Si O O Si O O Si O O O O O O O O O Si O Si Si O O O O Si Si O O Si Hf O O O Hf Hf O O O Hf O Hf O Hf Hf O O Hf Hf O O O O Hf O O O O Hf Hf O Hf Hf O O O O O O O O O Hf Hf Hf Hf O O O O O Hf O O Hf O O O O Hf O O O Hf Hf O O O Hf O O O Y O O O Y O O O O Y O O O O Mo Mo O Y O O Y O Y", "tags": "10001011101011000110110111110011001110110101000100010101111001010000100011221212111121222222212221121212211211221112122212211111111212221122122111111111111111111111111", "positions_angstrom": [[9.385, 3.173, 9.723], [0.514, 7.755, 8.196], [7.578, 5.099, 6.235], [5.448, 2.96, 7.589], [3.441, 0.507, 18.911], [6.96, 9.418, 6.018], [8.62, 7.205, 12.145], [8.91, 4.579, 10.394], [3.357, 0.142, 9.717], [1.35, 4.02, 5.651], [2.938, 4.503, 18.56], [0.034, 3.964, 6.635], [9.697, 1.438, 11.496], [9.232, 9.663, 12.561], [3.249, 5.728, 5.881], [6.077, 6.374, 8.489], [7.47, 6.648, 5.661], [9.631, 5.892, 9.73], [8.881, 1.652, 10.075], [3.808, 7.034, 6.645], [5.791, 4.666, 10.663], [7.326, 4.234, 10.493], [5.039, 7.69, 5.816], [7.975, 1.985, 15.175], [1.73, 4.109, 11.579], [7.353, 1.252, 10.488], [4.883, 10.12, 10.164], [4.426, 5.471, 13.201], [6.71, 7.757, 7.922], [0.316, 5.029, 7.826], [6.485, 10.418, 9.954], [9.367, 0.706, 12.977], [4.504, 6.445, 8.019], [2.979, 3.756, 7.722], [6.59, 2.321, 15.981], [2.439, 0.484, 10.966], [9.338, 4.679, 11.975], [4.164, 3.02, 8.546], [9.647, 6.096, 12.677], [8.294, 3.566, 14.587], [4.05, 3.232, 5.398], [1.758, 6.195, 9.952], [5.555, 2.891, 5.983], [9.272, 4.646, 15.377], [9.461, 0.794, 8.829], [3.743, 1.508, 8.954], [9.966, 0.881, 7.299], [7.234, 9.212, 10.829], [0.534, 10.145, 6.987], [2.902, 4.169, 6.131], [2.411, 9.718, 8.726], [5.91, 6.194, 10.084], [6.595, 4.036, 5.471], [5.289, 4.506, 12.191], [0.008, 2.388, 7.023], [7.038, 8.698, 13.564], [5.582, 6.468, 13.723], [3.189, 6.176, 12.389], [0.725, 6.504, 12.423], [0.559, 6.25, 8.837], [9.084, 4.483, 6.069], [7.938, 8.707, 12.257], [1.488, 8.949, 7.641], [4.668, 3.843, 9.844], [8.576, 0.774, 6.489], [6.12, 1.372, 5.808], [6.996, 5.216, 7.77], [7.029, 0.372, 6.744], [1.874, 5.679, 11.511], [2.605, 8.134, 6.755], [6.599, 0.377, 8.368], [6.583, 7.89, 6.297], [3.634, 3.881, 20.357], [3.164, 9.181, 20.883], [6.554, 5.611, 24.594], [1.635, 0.363, 22.788], [6.353, 2.602, 18.234], [2.746, 9.11, 23.07], [8.213, 5.304, 16.4], [9.412, 3.862, 22.589], [7.744, 3.897, 18.764], [1.07, 4.443, 17.748], [5.64, 6.228, 19.606], [9.112, 3.805, 20.388], [4.111, 2.113, 24.558], [5.63, 8.202, 14.881], [0.159, 0.36, 24.175], [4.165, 0.364, 22.594], [9.36, 2.113, 24.549], [2.749, 2.113, 23.079], [7.996, 5.61, 23.066], [9.358, 5.616, 24.545], [6.555, 9.106, 24.594], [1.461, 2.48, 17.724], [1.302, 2.111, 24.602], [5.41, 0.358, 24.179], [4.162, 3.86, 22.595], [10.328, 7.666, 18.193], [0.558, 10.252, 20.31], [6.881, 3.859, 22.787], [4.014, 7.43, 20.278], [5.409, 7.358, 24.172], [4.704, 9.74, 13.721], [5.41, 3.859, 24.18], [7.997, 2.11, 23.072], [8.056, 5.61, 20.928], [10.302, 2.186, 19.883], [1.632, 3.861, 22.789], [3.117, 7.432, 18.458], [7.578, 7.615, 18.63], [9.409, 7.36, 22.583], [6.882, 0.36, 22.785], [8.365, 8.851, 16.463], [6.401, 0.69, 18.889], [6.922, 9.472, 17.883], [0.157, 3.861, 24.177], [7.222, 7.454, 20.606], [2.746, 5.613, 23.072], [1.301, 5.614, 24.596], [9.413, 0.365, 22.587], [1.716, 5.813, 16.348], [4.16, 7.358, 22.588], [6.554, 2.107, 24.598], [4.736, 10.4, 20.36], [9.039, 1.357, 16.162], [8.069, 2.086, 20.971], [9.234, 0.387, 20.434], [5.208, 2.908, 19.762], [3.015, 1.599, 13.339], [5.952, 6.668, 16.42], [2.614, 2.25, 20.848], [0.157, 7.36, 24.169], [0.891, 10.398, 17.65], [1.628, 7.361, 22.777], [4.112, 9.109, 24.544], [7.996, 9.11, 23.064], [6.972, 5.776, 18.022], [5.084, 9.005, 18.8], [6.88, 7.36, 22.777], [1.303, 9.108, 24.594], [1.53, 1.147, 19.369], [9.361, 9.112, 24.54], [4.11, 5.614, 24.55], [10.361, 4.815, 19.2], [1.421, 2.044, 11.923], [8.008, 1.192, 13.738], [3.581, 7.821, 15.492], [5.645, 9.595, 16.343], [3.779, 5.962, 17.024], [0.45, 8.742, 15.728], [2.729, 0.241, 15.659], [1.964, 9.228, 13.379], [4.075, 4.668, 14.562], [0.672, 1.451, 16.013], [10.484, 3.824, 16.004], [8.217, 9.145, 20.959], [0.218, 1.2, 13.725], [9.705, 5.834, 14.304], [3.11, 10.428, 13.933], [9.989, 9.037, 17.282], [8.855, 10.17, 18.519], [6.204, 4.557, 15.22], [3.078, 5.727, 20.968], [5.668, 8.681, 21.033], [3.423, 9.365, 17.396], [5.555, 4.345, 17.322], [1.582, 7.274, 14.695]]}, "structure_after_r2SCAN": {"cell_angstrom": [10.5, 10.5, 30.0], "elements": "O O Si O O O O Si Si O O Si O O O Si O O Si Si Si O O Si O O O Si O O Si Si O O O O O Si Si O O O Si Si O O Si O O Si O O O O O O O O O Si O Si Si O O O O Si Si O O Si Hf O O O Hf Hf O O O Hf O Hf O Hf Hf O O Hf Hf O O O O Hf O O O O Hf Hf O Hf Hf O O O O O O O O O Hf Hf Hf Hf O O O O O Hf O O Hf O O O O Hf O O O Hf Hf O O O Hf O O O Y O O O Y O O O O Y O O O O Mo Mo O Y O O Y O Y", "tags": "10001011101011000110110111110011001110110101000100010101111001010000100011221212111121222222212221121212211211221112122212211111111212221122122111111111111111111111111", "positions_angstrom": [[9.33, 3.238, 9.641], [0.514, 7.755, 8.196], [7.578, 5.099, 6.235], [5.448, 2.96, 7.589], [3.514, 0.901, 18.754], [6.96, 9.418, 6.018], [8.663, 7.344, 12.036], [8.898, 4.63, 10.381], [3.351, 0.145, 9.721], [1.35, 4.02, 5.651], [2.978, 4.858, 18.428], [0.034, 3.964, 6.635], [9.682, 1.557, 11.434], [9.271, 9.814, 12.521], [3.249, 5.728, 5.881], [6.077, 6.374, 8.489], [7.47, 6.648, 5.661], [9.619, 5.933, 9.691], [8.855, 1.714, 10.032], [3.808, 7.034, 6.645], [5.775, 4.697, 10.687], [7.321, 4.281, 10.544], [5.039, 7.69, 5.816], [8.049, 2.236, 15.104], [1.744, 4.232, 11.562], [7.323, 1.337, 10.446], [4.882, 10.143, 10.16], [4.44, 5.673, 13.159], [6.71, 7.757, 7.922], [0.316, 5.029, 7.826], [6.479, 10.472, 9.956], [9.392, 0.861, 12.94], [4.504, 6.445, 8.019], [2.979, 3.756, 7.722], [6.684, 2.575, 15.936], [2.419, 0.498, 10.947], [9.383, 4.79, 11.934], [4.164, 3.02, 8.546], [9.688, 6.243, 12.579], [8.333, 3.808, 14.485], [4.05, 3.232, 5.398], [1.798, 6.231, 9.883], [5.555, 2.891, 5.983], [9.286, 4.907, 15.283], [9.461, 0.794, 8.829], [3.743, 1.508, 8.954], [9.966, 0.881, 7.299], [7.275, 9.295, 10.783], [0.534, 10.145, 6.987], [2.902, 4.169, 6.131], [2.411, 9.718, 8.726], [5.902, 6.212, 10.076], [6.595, 4.036, 5.471], [5.264, 4.602, 12.208], [0.008, 2.388, 7.023], [7.102, 8.856, 13.511], [5.598, 6.693, 13.597], [3.228, 6.334, 12.277], [0.754, 6.657, 12.299], [0.559, 6.25, 8.837], [9.084, 4.483, 6.069], [7.995, 8.837, 12.214], [1.488, 8.949, 7.641], [4.682, 3.845, 9.844], [8.576, 0.774, 6.489], [6.12, 1.372, 5.808], [6.996, 5.216, 7.77], [7.029, 0.372, 6.744], [1.911, 5.795, 11.464], [2.605, 8.134, 6.755], [6.599, 0.377, 8.368], [6.583, 7.89, 6.297], [3.689, 4.294, 20.237], [3.21, 9.597, 20.714], [6.601, 6.037, 24.428], [1.682, 0.789, 22.622], [6.406, 2.949, 18.192], [2.793, 9.536, 22.904], [8.217, 5.592, 16.268], [9.459, 4.287, 22.423], [7.79, 4.272, 18.651], [1.118, 4.776, 17.62], [5.667, 6.598, 19.479], [9.174, 4.211, 20.25], [4.158, 2.539, 24.392], [5.638, 8.444, 14.797], [0.206, 0.785, 24.009], [4.212, 0.789, 22.428], [9.407, 2.538, 24.383], [2.796, 2.538, 22.913], [8.043, 6.036, 22.9], [9.406, 6.041, 24.379], [6.602, 9.532, 24.428], [1.553, 2.82, 17.574], [1.35, 2.537, 24.436], [5.457, 0.783, 24.013], [4.209, 4.286, 22.429], [10.332, 8.049, 17.988], [0.599, 10.638, 20.147], [6.928, 4.284, 22.621], [4.053, 7.841, 20.131], [5.456, 7.784, 24.006], [4.78, 9.991, 13.545], [5.457, 4.285, 24.014], [8.044, 2.536, 22.906], [8.103, 6.022, 20.749], [10.358, 2.578, 19.717], [1.679, 4.287, 22.623], [3.155, 7.792, 18.305], [7.591, 7.982, 18.47], [9.456, 7.785, 22.417], [6.929, 0.785, 22.619], [8.364, 9.241, 16.298], [6.445, 1.026, 18.798], [6.942, 9.829, 17.745], [0.204, 4.286, 24.012], [7.276, 7.871, 20.46], [2.793, 6.038, 22.906], [1.348, 6.039, 24.43], [9.46, 0.79, 22.421], [1.721, 6.16, 16.234], [4.207, 7.784, 22.422], [6.601, 2.533, 24.432], [4.797, 10.81, 20.238], [9.175, 1.643, 16.038], [8.105, 2.504, 20.79], [9.288, 0.791, 20.272], [5.254, 3.257, 19.695], [3.06, 1.829, 13.172], [5.975, 6.95, 16.292], [2.648, 2.671, 20.69], [0.204, 7.786, 24.004], [0.959, 10.743, 17.501], [1.676, 7.787, 22.612], [4.159, 9.534, 24.378], [8.043, 9.535, 22.898], [7.004, 6.118, 17.935], [5.121, 9.359, 18.669], [6.927, 7.786, 22.611], [1.35, 9.533, 24.428], [1.599, 1.533, 19.24], [9.408, 9.537, 24.374], [4.157, 6.039, 24.384], [10.399, 5.207, 19.035], [1.428, 2.159, 11.806], [8.048, 1.394, 13.684], [3.602, 8.116, 15.341], [5.649, 9.886, 16.203], [3.8, 6.293, 16.905], [0.456, 9.132, 15.542], [2.821, 0.526, 15.493], [2.027, 9.451, 13.246], [4.073, 4.954, 14.557], [0.805, 1.771, 15.876], [10.524, 4.122, 15.894], [8.263, 9.558, 20.782], [0.264, 1.385, 13.621], [9.736, 6.077, 14.201], [3.178, 10.656, 13.777], [9.999, 9.435, 17.102], [8.888, 10.553, 18.35], [6.232, 4.798, 15.164], [3.112, 6.141, 20.807], [5.723, 9.108, 20.895], [3.46, 9.721, 17.286], [5.598, 4.651, 17.244], [1.57, 7.596, 14.601]]}, "run_times": ["melt and quench of 2 cells with the learned potential PET-MAD, 64 runs (167 atoms): 3,238 to 5,527 s each on 4 vCPUs (AMD EPYC, Intel Xeon).", "r²SCAN relaxation, 128 runs (167 atoms): 131 to 953 s each on 16 vCPUs (AMD EPYC, Intel Xeon).", "HSE06 single point, 4 runs (167 atoms): 482 to 805 s each on 16 vCPUs (AMD EPYC, Intel Xeon)."]}